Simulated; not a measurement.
{"formula": "LiBa3RuIrO9", "space_group": "P6_3mc", "property": "refractive index and optical absorption", "method": {"name": "r²SCAN by independent particles, moved to HSE06's gap, without excitons, local fields, phonons or spin–orbit coupling", "program": "dft", "known_error": "We have no test on magnets, and in our tests on 54 other crystals with direct gaps over 1.2 eV, it missed the refractive index measured below the gap by 3% on average."}, "notes": ["Spin–orbit coupling, which is left out, may change the gap and this spectrum.", "The onsets share the error of HSE06's gap. In our one test on a magnet of a 4d or 5d metal HSE06's gap was about 2 eV wider than the measured one, and in 44 magnetic insulators of 3d metals it missed by 0.7 eV on average.", "The remaining notes are on the crystal's structure and ground state.", "The magnetic orders were compared without spin–orbit coupling, which is strong on Ru and Ir, and can change which is lowest.", "r²SCAN can choose the wrong magnetic order, or give one to a crystal that really has none."], "caution": "Some of these results are doubtful; see the notes after them.", "values": {"refractive_index_at_long_wavelengths": 2.47, "electronic_permittivity": 6.13, "refractive_index_at_589_nm": 3.37, "refractive_index_at_589_nm_by_polarisation": {"across c": 2.92, "along c": 4.28}, "birefringence_at_long_wavelengths": 0.323, "birefringence_at_589_nm": 1.361, "abbe_number": null, "onset_of_direct_absorption_at_1_per_μm_eV": 1.8, "onset_above_band_gap_eV": 0.14, "onset_of_direct_absorption_at_10_per_μm_eV": 1.99, "direct_absorption_at_589_nm_per_μm": 33, "efficiency_of_an_ideal_solar_cell_0.5_μm_thick_by_direct_absorption_percent": 23.2}, "structure": {"cell": {"a": 5.793, "c": 14.239}, "sites": [["Li", "2a", 0, 0, 0], ["Ba", "2a", 0, 0, 0.2539], ["Ba", "2b", "1/3", "2/3", 0.0889], ["Ba", "2b", "1/3", "2/3", 0.4143], ["Ru", "2b", "1/3", "2/3", 0.8509], ["Ir", "2b", "1/3", "2/3", 0.6565], ["O", "6c", 0.1744, 0.8256, 0.5867], ["O", "6c", 0.1738, 0.8262, 0.9175], ["O", "6c", 0.4831, 0.5169, 0.7504]], "relaxed_in": "r²SCAN", "starting_structure": "a calculated one from the Materials Project"}, "ground_state": {"method": "r²SCAN", "program": "dft", "energy_above_hull_meV_per_atom": 0, "magnetic_order": "ferrimagnetic"}, "notes_on_the_results": {"notes": ["Every transition is moved up by 1.04 eV, which makes the least direct gap 1.66 eV, as in HSE06. That is also its band gap.", "The transition across r²SCAN's least direct gap, at M, is forbidden or nearly so: its Kane energy 2|p|²/m is under 0.01 eV. The first transition at that point whose mean Kane energy is 1 eV or more lies 2.08 eV higher.", "The polarisations' onsets lie close together: their spread, from where one reaches 1 per μm to where all do, is 0.01 eV.", "Up to 9 eV, the mean ε₂, smoothed by 0.1 eV, has 5 peaks, of which the lowest in energy and the most prominent are 8.7 at 2.1 eV, 4.3 at 3.1 eV, 6.3 at 7.4 eV and 5.3 at 9.0 eV.", "Light of 589 nm lies above the direct gap, so the index there is the real part of a complex one, which we haven't tested and which can change fast with the wavelength. The mean index doesn't rise from 656 nm to 486, where it is 3.25 and 1.86, so it has no Abbe number.", "The mean indices, the absorption, its onsets and the efficiency are from n and k averaged over the three principal polarisations, whose permittivities are the eigenvalues of the complex tensor. The electronic permittivity is the mean of those eigenvalues in the static limit, and so needn't be the mean index squared. At 589 nm the three polarisations have indices of 2.92, 2.92 and 4.28, and coefficients 4πk/λ of 8.7, 8.7 and 82 per μm. Where the polarisations differ much, a real film or powder can be far from their mean, depending on its grains' size and orientation.", "Sunlight (AM1.5G) offers 23.8 mA/cm² above the band gap of 1.66 eV, of which a film 500 nm thick on a mirror, with no reflection at its front, absorbs 18.6. With only the radiative loss of a perfect absorber with that gap, a film's efficiency would be 23.2%. That is as uncertain as the absorption near the edge.", "The shift exceeds the gap that it corrects, so the strength of the absorption near the edge is uncertain. Where that absorption is strong, the index is uncertain too, even at long wavelengths. In a magnet one shift for all transitions is crude, and those within an ion's own shell, which colour many such crystals, are missing. If p, d or f levels of Ir form a band edge, spin–orbit coupling mixes them, which can brighten a weak or forbidden transition, though not one that parity forbids.", "The remaining notes are on the crystal's structure and ground state.", "Without a U, the gap in r²SCAN of a compound with moments on an open d shell can be several times too narrow."]}, "run_times": {"this_property": ["HSE06 single point with band energies (30 atoms, 32 k-points, bands at 2 k-points, spin-polarised): 2.6 min on 16 vCPUs (Intel Xeon).", "r²SCAN single point with independent-particle optics (30 atoms, 147 k-points, 259 bands, k·p interpolation between the k-points, spin-polarised): 4.1 min on 16 vCPUs (Intel Xeon).", "r²SCAN single point with independent-particle optics (30 atoms, 147 k-points, 1 k-point for the optics, 89 empty bands, spin-polarised): 1.8 min on 16 vCPUs (Intel Xeon).", "Together these used 2.2 vCPU-hours."]}}